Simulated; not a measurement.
{"material": "amorphous SiO₂/largely crystalline HfO₂ with an oxide layer of 75% Pa and 25% Ga", "family": "dipole layers between amorphous silica and largely crystalline hafnia", "design": {"dopant": "Pa", "codopant": "Ga", "share": 25}, "added_cations_1e14_per_cm2": {"Ga": 1.81, "Pa": 5.44}, "method": "Learned potentials made this structure. NEP89 quenched the two films, and PET-MAD relaxed them, and then, with every mass set to 25 u, melted the middle of the stack at 5000 K, held it at 3200 K for 4.5 ps, cooled it to 1400 K in 9 ps and then to 100 K, and relaxed it. r²SCAN at 500 eV (PAW, Γ point, dipole correction) then relaxed it for up to 12 steps, towards 0.12 eV/Å. Atoms tagged 0 stayed where the potentials put them, and those tagged 2 moved as one body. The undoped stacks' and crystalline oxides' values were calculated beforehand in the DFT code, with the same PAW files. A threshold shift is the vacuum step of a blank, which is the same stack with a layer of HfO₂, less this stack's.", "check_against_measurements": "This method missed its check: for six elements, differences between mean shifts were 0.32 V off, where 0.25 was allowed and predicting no change gives 0.44. That supports a large change's direction, and not its size. The other quantities are unchecked. No measured shift was compared for Ga. No measured shift was compared for Pa.", "limits": "There is no silicon channel, gate metal or fixed charge, and the layer was put at the interface by hand. The potentials have no explicit long-range electrostatics. PET-MAD's energies favour large dipoles more than r²SCAN's do, so it probably exaggerates differences between layers. The slab's free faces can set its gap. The melt's height is fixed by an assumed volume for each oxide, which the added thickness mostly repeats.", "note": "This is one small glass. Its step scatters from glass to glass by 0.6 to 1.2 V, depending on the layer, so only the mean of many is a prediction. A state's shares are as the DFT code divides it among the atoms, and another division would give other shares.", "zero_of_the_shifts": "The blank only adds HfO₂ to HfO₂, which should shift nothing, yet its vacuum step lies 0.26 ± 0.05 V from that of the stack with no layer, for an unknown cause. So the zero of these shifts is unsure by about that much, and those from the blank were mostly more negative than the measured ones. This layer's mean shift is negative from the blank and positive from the stack with no layer, so the calculation doesn't show which way it moves a threshold.", "threshold_shift_of_all_cells_V": {"mean": -0.136, "standard_error": 0.065, "cells": 128, "mean_from_the_stack_with_no_layer": 0.129}, "r2SCAN": {"vacuum_step_hafnia_less_silica_eV": -2.209, "slab_gap_eV": 2.961, "highest_filled_state_shares": {"O": 0.96, "Si": 0.03, "Hf": 0.0, "Pa": 0.0, "Ga": 0.01}, "lowest_empty_state_shares": {"O": 0.13, "Si": 0.0, "Hf": 0.02, "Pa": 0.85, "Ga": 0.0}, "threshold_shift_V": 1.039, "largest_force_left_eV_per_angstrom": 0.214, "dopants": {"Ga": {"effective_coordination_number": 3.76, "oxygen_bond_angstrom": 1.847, "share_of_its_oxygens_on_Si": 0.75, "share_of_its_oxygens_on_Hf": 0.25}, "Pa": {"effective_coordination_number": 5.6, "oxygen_bond_angstrom": 2.186, "share_of_its_oxygens_on_Si": 0.24, "share_of_its_oxygens_on_Hf": 0.72}}, "Si_O_Si_bridges": 41, "oxygens_on_one_Si": 14, "O_O_bonds": 0}, "structure_from_the_learned_potentials": {"cell_angstrom": [10.5, 10.5, 29.0], "elements": "O O O O O Si Si O O O O O O O Si O O Si O O O Si Si Si Si O O Si O O O Si O Si O O O O O O O Si O O O Si O Si O O Si Si O O Si O Si O O Si Si O O O Si O Si O O Si O Si Hf Hf Hf Hf Hf O O O O Hf O O Hf O Hf Hf Hf O O O O Hf O Hf O O O O O O O O O O O O O O O Hf Hf O Hf O Hf O O O Hf O Hf O O O O Hf O Hf O Hf Hf Hf O O O O O O O O O Hf O Pa O O Pa Ga O Pa O O Pa O O O O O Ga O Pa O O O O Pa O O", "tags": "11101111001111100001111010001011000001101101100001000001001011000110000121212121212221212211122211122221221121121221221211112211111121221221221111111111111111111111111111", "positions_angstrom": [[4.976, 10.187, 10.284], [2.781, 8.925, 10.632], [2.913, 4.633, 9.391], [6.349, 4.383, 5.538], [6.895, 9.156, 8.829], [7.088, 2.396, 14.366], [1.207, 4.561, 15.435], [5.178, 5.004, 13.883], [3.03, 7.819, 5.89], [0.044, 4.913, 8.268], [10.317, 0.43, 9.538], [9.338, 1.383, 11.718], [7.862, 9.475, 12.12], [5.612, 4.402, 9.976], [3.868, 9.905, 11.42], [4.617, 9.996, 6.059], [5.6, 1.878, 5.544], [1.66, 4.864, 8.325], [2.139, 3.711, 7.292], [0.116, 3.59, 14.667], [7.595, 6.315, 10.988], [4.984, 6.403, 13.105], [2.518, 9.396, 9.071], [7.954, 4.515, 5.802], [6.142, 5.886, 10.439], [3.749, 8.804, 8.239], [10.024, 2.492, 7.224], [2.183, 3.877, 5.672], [7.211, 0.853, 10.356], [4.959, 3.397, 7.618], [4.633, 9.496, 12.773], [10.162, 1.788, 10.356], [3.728, 3.622, 5.242], [8.817, 10.15, 5.938], [9.662, 0.844, 5.207], [1.021, 2.878, 5.076], [1.15, 9.013, 8.237], [4.981, 6.345, 11.502], [6.069, 6.636, 9.018], [2.187, 6.271, 7.73], [2.723, 4.424, 14.898], [2.631, 1.577, 10.32], [5.723, 0.973, 8.017], [9.535, 8.466, 9.763], [2.496, 0.52, 9.093], [6.803, 7.678, 8.089], [1.872, 5.429, 5.263], [10.202, 9.527, 8.721], [5.679, 7.827, 6.92], [3.022, 0.777, 11.684], [5.149, 3.364, 5.99], [10.038, 2.383, 5.596], [9.385, 9.998, 7.44], [8.171, 4.303, 7.418], [5.798, 0.552, 6.435], [3.926, 2.445, 9.934], [9.48, 3.697, 8.166], [8.848, 3.365, 5.056], [1.197, 2.334, 10.574], [4.233, 8.568, 6.725], [6.2, 0.052, 9.328], [9.332, 2.99, 9.615], [7.244, 10.468, 6.055], [8.555, 5.945, 5.286], [9.135, 7.288, 6.005], [0.734, 6.126, 15.275], [4.352, 3.785, 9.139], [8.223, 7.359, 7.364], [0.26, 7.228, 6.183], [1.817, 6.752, 6.218], [8.934, 8.699, 5.204], [7.914, 0.593, 11.812], [0.97, 1.416, 23.508], [5.245, 4.834, 19.805], [3.564, 3.166, 22.423], [10.148, 8.564, 19.81], [8.812, 6.666, 22.4], [3.787, 3.107, 20.17], [2.448, 4.914, 22.127], [6.483, 1.462, 17.93], [7.693, 4.916, 22.115], [2.498, 9.975, 18.747], [4.935, 3.17, 23.896], [7.377, 10.16, 23.933], [6.229, 1.414, 23.519], [9.025, 10.226, 20.231], [3.565, 6.667, 22.42], [7.748, 3.066, 18.36], [8.81, 10.165, 22.399], [2.121, 3.163, 23.944], [6.402, 4.474, 17.598], [9.358, 6.693, 20.269], [0.948, 3.148, 20.005], [6.23, 4.915, 23.516], [10.179, 3.165, 23.875], [0.974, 4.913, 23.51], [9.693, 0.209, 15.999], [3.81, 10.199, 20.368], [4.102, 0.659, 18.127], [4.974, 1.422, 21.937], [4.975, 8.416, 21.936], [7.378, 6.666, 23.93], [2.12, 6.666, 23.936], [1.536, 1.429, 18.252], [7.694, 8.415, 22.112], [10.222, 1.419, 21.918], [6.358, 3.128, 19.879], [8.942, 3.138, 20.213], [10.222, 8.42, 21.92], [9.193, 8.495, 18.003], [0.774, 8.762, 14.483], [6.231, 8.413, 23.514], [9.732, 7.426, 14.604], [7.378, 3.167, 23.932], [0.973, 8.417, 23.507], [3.923, 6.624, 20.321], [3.563, 10.169, 22.419], [4.934, 10.169, 23.891], [7.686, 3.63, 13.508], [2.119, 10.166, 23.94], [2.819, 6.739, 18.573], [8.587, 5.817, 15.524], [5.238, 1.265, 19.746], [1.833, 9.708, 16.789], [10.18, 6.667, 23.874], [4.934, 6.667, 23.896], [8.896, 4.841, 18.205], [5.411, 8.417, 19.762], [6.618, 0.203, 15.736], [2.395, 3.432, 18.584], [6.296, 7.307, 13.504], [10.152, 4.84, 19.806], [8.811, 3.166, 22.4], [10.404, 1.412, 19.82], [2.446, 1.418, 22.125], [10.222, 4.914, 21.922], [9.203, 1.548, 18.161], [2.449, 8.419, 22.126], [4.972, 4.92, 21.937], [3.942, 8.463, 18.433], [10.178, 10.171, 23.873], [7.693, 1.415, 22.121], [1.413, 5.324, 18.987], [4.675, 1.067, 16.243], [1.399, 8.082, 18.961], [6.345, 9.228, 14.159], [3.655, 7.113, 13.737], [3.894, 4.965, 18.323], [0.881, 1.199, 16.058], [8.859, 4.126, 14.817], [0.998, 10.23, 20.072], [4.612, 4.611, 15.877], [4.4, 9.601, 15.468], [2.725, 1.271, 15.358], [2.634, 8.262, 15.215], [6.369, 6.536, 19.445], [3.926, 2.909, 17.013], [5.787, 6.548, 16.176], [8.03, 2.65, 15.758], [6.578, 8.59, 17.855], [8.636, 7.835, 11.235], [9.457, 7.275, 12.764], [7.953, 10.172, 17.451], [1.23, 3.729, 16.876], [8.086, 8.484, 15.381], [5.552, 2.47, 14.947], [7.182, 1.081, 13.269], [7.438, 6.509, 17.329], [3.043, 6.678, 16.579], [6.368, 10.155, 19.921]]}, "structure_after_r2SCAN": {"cell_angstrom": [10.5, 10.5, 29.0], "elements": "O O O O O Si Si O O O O O O O Si O O Si O O O Si Si Si Si O O Si O O O Si O Si O O O O O O O Si O O O Si O Si O O Si Si O O Si O Si O O Si Si O O O Si O Si O O Si O Si Hf Hf Hf Hf Hf O O O O Hf O O Hf O Hf Hf Hf O O O O Hf O Hf O O O O O O O O O O O O O O O Hf Hf O Hf O Hf O O O Hf O Hf O O O O Hf O Hf O Hf Hf Hf O O O O O O O O O Hf O Pa O O Pa Ga O Pa O O Pa O O O O O Ga O Pa O O O O Pa O O", "tags": "11101111001111100001111010001011000001101101100001000001001011000110000121212121212221212211122211122221221121121221221211112211111121221221221111111111111111111111111111", "positions_angstrom": [[5.006, 10.215, 10.398], [2.726, 8.934, 10.594], [2.926, 4.625, 9.384], [6.349, 4.383, 5.538], [6.823, 9.103, 8.903], [7.074, 2.427, 14.096], [1.16, 4.602, 14.96], [5.113, 4.931, 13.459], [3.03, 7.819, 5.89], [0.044, 4.913, 8.268], [10.329, 0.414, 9.55], [9.387, 1.354, 11.702], [7.898, 9.443, 11.996], [5.654, 4.302, 9.974], [3.778, 9.905, 11.408], [4.617, 9.996, 6.059], [5.6, 1.878, 5.544], [1.66, 4.864, 8.325], [2.139, 3.711, 7.292], [0.058, 3.832, 14.052], [7.601, 6.26, 10.948], [4.866, 6.347, 12.744], [2.505, 9.407, 9.036], [7.954, 4.515, 5.802], [6.197, 5.802, 10.299], [3.749, 8.804, 8.239], [10.024, 2.492, 7.224], [2.183, 3.877, 5.672], [7.264, 0.847, 10.253], [4.959, 3.397, 7.618], [4.338, 9.401, 12.822], [10.177, 1.799, 10.322], [3.728, 3.622, 5.242], [8.817, 10.15, 5.938], [9.662, 0.844, 5.207], [1.021, 2.878, 5.076], [1.15, 9.013, 8.237], [4.956, 6.417, 11.159], [6.198, 6.448, 8.847], [2.187, 6.271, 7.73], [2.677, 4.382, 14.439], [2.619, 1.594, 10.273], [5.723, 0.973, 8.017], [9.533, 8.429, 9.696], [2.512, 0.529, 9.051], [6.803, 7.678, 8.089], [1.872, 5.429, 5.263], [10.202, 9.527, 8.721], [5.679, 7.827, 6.92], [2.943, 0.787, 11.649], [5.149, 3.364, 5.99], [10.038, 2.383, 5.596], [9.385, 9.998, 7.44], [8.171, 4.303, 7.418], [5.798, 0.552, 6.435], [3.936, 2.426, 9.922], [9.48, 3.697, 8.166], [8.848, 3.365, 5.056], [1.197, 2.371, 10.503], [4.233, 8.568, 6.725], [6.167, 0.044, 9.329], [9.31, 2.985, 9.612], [7.244, 10.468, 6.055], [8.555, 5.945, 5.286], [9.135, 7.288, 6.005], [0.832, 6.235, 14.962], [4.356, 3.766, 9.129], [8.223, 7.359, 7.364], [0.26, 7.228, 6.183], [1.817, 6.752, 6.218], [8.934, 8.699, 5.204], [7.962, 0.568, 11.69], [0.946, 1.192, 23.013], [5.177, 4.646, 19.276], [3.54, 2.943, 21.928], [10.125, 8.294, 19.334], [8.788, 6.442, 21.905], [3.744, 2.9, 19.629], [2.424, 4.691, 21.633], [6.286, 1.41, 17.506], [7.669, 4.693, 21.62], [2.44, 9.801, 18.319], [4.911, 2.947, 23.402], [7.353, 9.937, 23.438], [6.205, 1.191, 23.024], [8.948, 9.954, 19.659], [3.541, 6.444, 21.926], [7.661, 2.943, 17.941], [8.786, 9.942, 21.904], [2.097, 2.94, 23.45], [6.288, 4.368, 17.36], [9.319, 6.457, 19.796], [0.918, 2.902, 19.44], [6.206, 4.692, 23.022], [10.155, 2.942, 23.38], [0.95, 4.69, 23.015], [9.678, -0.104, 15.889], [3.812, 9.97, 19.893], [3.933, 0.597, 17.729], [4.95, 1.199, 21.443], [4.951, 8.193, 21.442], [7.354, 6.443, 23.436], [2.096, 6.443, 23.442], [1.329, 1.157, 17.622], [7.67, 8.192, 21.618], [10.198, 1.196, 21.424], [6.327, 2.956, 19.525], [8.934, 2.936, 19.751], [10.198, 8.196, 21.425], [9.034, 8.14, 17.601], [0.842, 9.013, 14.15], [6.207, 8.19, 23.02], [9.831, 7.532, 14.405], [7.354, 2.944, 23.438], [0.949, 8.194, 23.013], [3.85, 6.404, 19.798], [3.539, 9.946, 21.925], [4.91, 9.946, 23.397], [7.602, 3.638, 13.174], [2.095, 9.943, 23.446], [2.773, 6.554, 18.03], [8.674, 5.86, 15.221], [5.126, 1.183, 19.299], [1.911, 9.35, 16.38], [10.156, 6.444, 23.38], [4.91, 6.444, 23.402], [8.85, 4.644, 17.763], [5.328, 8.239, 19.302], [6.681, 0.141, 15.486], [2.292, 3.217, 17.946], [6.067, 7.335, 13.283], [10.151, 4.622, 19.329], [8.787, 2.943, 21.905], [10.353, 1.212, 19.294], [2.422, 1.195, 21.63], [10.198, 4.691, 21.427], [8.933, 1.313, 17.816], [2.425, 8.196, 21.632], [4.948, 4.697, 21.442], [3.881, 8.292, 17.991], [10.154, 9.948, 23.379], [7.669, 1.192, 21.627], [1.389, 5.153, 18.549], [4.684, 0.978, 15.905], [1.356, 7.88, 18.496], [6.419, 9.208, 13.935], [3.428, 6.906, 13.259], [3.795, 4.766, 17.779], [0.877, 0.604, 15.388], [8.832, 4.212, 14.397], [0.932, 10.036, 19.624], [4.503, 4.566, 15.449], [4.577, 9.385, 15.317], [2.764, 0.788, 14.867], [2.831, 8.254, 14.714], [6.328, 6.388, 19.081], [3.736, 2.738, 16.443], [5.89, 6.266, 15.77], [8.028, 2.734, 15.451], [6.484, 8.354, 17.436], [8.649, 7.766, 11.121], [9.584, 7.26, 12.591], [7.779, 10.006, 17.392], [1.13, 3.76, 16.378], [8.059, 8.422, 15.025], [5.538, 2.45, 14.656], [7.169, 1.06, 13.084], [7.47, 6.357, 17.024], [3.208, 6.579, 16.042], [6.344, 10.019, 19.304]]}, "run_times": ["melt and quench of 2 cells with the learned potential PET-MAD, 64 runs (170 atoms): 2,707 to 6,638 s each on 4 vCPUs (AMD EPYC, Intel Xeon).", "r²SCAN relaxation, 128 runs (170 atoms): 291 to 1,567 s each on 16 vCPUs (AMD EPYC, Intel Xeon).", "HSE06 single point, 4 runs (170 atoms): 476 to 1,054 s each on 16 vCPUs (AMD EPYC, Intel Xeon)."]}